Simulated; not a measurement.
{"film": "amorphous Ga–Zn oxide (Ga:Zn = 1:2)", "defect": "one H in an oxygen vacancy", "method": "Plane-wave PAW DFT in VASP 6.6.1, with the potentials In_d, Ga_d_GW, Zn, O and H, at 450 eV, in a periodic amorphous cell of about 72 metal atoms, made self-consistent at the one k-point (¼, ¼, ¼). Each run begins with a rough one in PBEsol, which in a charged cell gives a BRMIX warning, as it starts from neutral atoms. Every run is a single point at a structure that r²SCAN relaxed in our DFT code, in a cell that a learned potential had quenched. A defect's structure is a minimum from a search about one site. It needn't be the lowest there, nor its charge the stable one. The cell has one defect for about 100 O, and a uniform background cancels any charge. Its O are matched to the perfect film's by the least movement, which also names any vacant site, and a distance from the defect is from the nearest of that site and its H. r²SCAN and LAK are meta-GGAs, and HSE06 is a screened hybrid. A shift is a core electron's binding energy, as XPS sees it, less its element's mean in the perfect cell. An initial-state shift has no hole, and is that of the depth of r²SCAN's 1s level, for the metals too. A shift with the hole comes from the cost in total energy of taking an electron from one atom's O 1s, In 3d, Ga 2p or Zn 2p shell and out of the cell, while the valence electrons relax, without spin, and the atoms and the other core electrons are held. That cost less the 1s level's depth is set against its mean over eight O, or two atoms of that metal, drawn at random from the perfect cell, and the difference is added to the initial-state shift. A defect's cell is aligned with the perfect one on the levels of the half of the atoms that lie furthest from the defect. The atoms described are any hydroxyl's O, the nearest metal to any H on metal and, where electrons are trapped, the nearby metal or pair of metals whose spheres gain most s electrons in r²SCAN. Beside an H, those must also match the metals that hold the electrons in our DFT code. If that leaves no O or no metal, the most changed one is added, which is that within 4 Å whose 1s level the defect moves most, up or down. In, Ga and Zn count as bonded to O within 2.65, 2.35 and 2.5 Å, and to H within 2.45, 2.2 and 2.25, and H to O within 1.3.", "film's_making": "The film is modelled by 7 cubic, periodic and stoichiometric cells of 156 atoms, with no surface and no hydrogen of their own. A learned potential cooled each from a melt, at 30 K/ps from 1,900 to 700 K, at no pressure. Most compositions were cooled more slowly, but those like this one then tend to crystallise. 1 more of this film's cells was dropped for beginning to crystallise. r²SCAN relaxed the cells to zero pressure, though a cube keeps a shear stress of about 1 GPa, and aged them: it put a vacancy (neutral, and +2) or a proton at each O, or a hydride beside each metal atom, relaxed, undid that and relaxed again, and kept any form that was over 0.04 eV lower with no O–O or metal–metal bond. A wider search can still find lower ones. A sputtered or ALD film isn't made so, and its structure may differ.", "known_errors": "An initial-state shift can have the wrong sign beside a defect: in our first 450 or so defects, r²SCAN's hole added 0.4 to 1.0 eV at a hydroxyl, and took 0.3 to 1.0 eV from a metal with trapped electrons, 0.2 ± 0.1 from a hydride's metal and 0.1 ± 0.2 from an O beside a vacancy. Beside a charged defect that was alone, with no free carriers, the shifts would be roughly 0.2 eV higher for each positive charge and lower for each negative one, which can be 100% of them, and that isn't added. The few drawn atoms leave the zero of the shifts with a hole unsure by about 0.04 eV, or 8% of a shift of 0.5 eV. In five defects' cells, a cutoff of 600 eV or four k-points moved r²SCAN's shifts by at most 0.01 eV, or 2% of their mean size. Between gases, such shifts were within about 5% of those of PySCF with all electrons, though each metal had only two or three gases. No larger cell was tried, and no second code has repeated a film.", "lab_check": "Against hydroxyls' measured O 1s shifts in eight crystalline hydroxides and oxyhydroxides, r²SCAN's were 14% (0.16 eV) off on average, mostly too small, which passes our bar of 25%. LAK's and HSE06's were 12% off. In amorphous InGaZnO₄, ZnGa₂O₄ and ZnAl₂O₄, seven separations of O 1s from a metal's line, less the same in that metal's own oxide, were 92% (0.23 eV) off in r²SCAN, which misses that bar, though the sources themselves scatter by 0.1 to 0.3 eV. The shifts of metal–metal bonds in GaSe and InSe had the right sign and were 33% too small, but are too few for a test. No shift at a vacancy or a hydride was checked.", "series": "XPS shifts: single H atoms in oxygen vacancies in amorphous Ga–Zn oxide (Ga:Zn = 1:2)", "cell": {"name": "cell 5, site 116", "atoms_with_no_defect": "Ga24 Zn48 O84", "side_Å": 12.67, "film's_density_g/cm³": 5.14}, "charge": "+1", "hydrogen_is": "H on metal", "metals_about_the_vacant_site_in_the_perfect_film": "Ga2Zn", "atoms_within_4_Å_of_the_defect_or_described_below,_by_their_numbers_in_this_cell,_xyz_in_Å": "the vacant site: 0.03 -0.01 -0.26; H 155: 0.00 0.00 0.00; Ga 13: -0.52 -0.09 1.64; Zn 46: 1.80 -0.07 0.29; Ga 1: -0.08 0.52 -2.56; O 76: 1.25 -0.48 2.17; O 122: 1.66 1.17 -2.13; O 132: -1.88 0.33 -2.21; O 142: 0.66 -1.17 -2.82; O 148: 0.53 2.88 -0.48; O 139: -0.07 1.88 2.27; O 96: -1.45 -1.79 1.88; O 130: -2.23 0.59 1.98; Zn 35: -2.62 -1.33 -1.48; Ga 20: 1.19 2.75 1.24; O 114: 2.64 1.59 1.14; Zn 52: -0.72 -3.13 0.70; O 151: 3.20 -0.81 -0.76; O 84: -1.51 -2.86 -1.17; Zn 33: 0.06 -3.00 -2.30; O 116: 1.10 -3.26 1.35; Zn 48: 2.65 -1.36 -2.57; Zn 62: -1.93 2.61 2.01; O 87: -3.70 -1.09 0.04; Ga 6: 2.07 2.98 -1.73; Zn 47: 1.35 -2.22 3.00; Ga 18: -3.36 -0.99 1.91", "atoms": [{"line": "O 1s of atom 139", "is": "the most changed O within 4 Å", "neighbours_(and_how_many_O_each_metal_has)": "Ga at 1.84 Å (4 O), Zn at 1.96 Å (4 O), Zn at 2.02 Å (4 O), Ga at 2.12 Å (4 O)", "from_the_defect_Å": 2.95, "in_the_perfect_film": "Ga at 1.83 Å (4 O), Zn at 1.97 Å (4 O), Zn at 1.97 Å (5 O), Ga at 2.14 Å (5 O)", "moved_from_there_Å": 0.23, "initial-state_shift_in_r²SCAN_eV": 0.54, "of_which_the_change_from_the_perfect_film_eV": 0.47, "shift_with_the_hole_eV": {"r²SCAN": 0.52, "LAK": 0.51, "HSE06": 0.54}}, {"line": "Ga 2p of atom 13", "is": "the nearest metal to an H on metal", "neighbours": "O at 1.87, 1.89, 1.95 and 2.12 Å; H at 1.73 Å; nearest metal Zn at 2.69 Å", "from_the_defect_Å": 1.73, "in_the_perfect_film": "O at 1.84, 1.88, 1.90, 2.00 and 2.14 Å; nearest metal Zn at 2.73 Å", "moved_from_there_Å": 0.22, "initial-state_shift_in_r²SCAN_eV": 0.66, "of_which_the_change_from_the_perfect_film_eV": 0.46, "shift_with_the_hole_eV": {"r²SCAN": 0.43, "LAK": 0.5, "HSE06": 0.47}}], "other_atoms_within_4_Å": {"columns": "the atom (and its neighbours), its distance from the defect in Å, its initial-state shift in r²SCAN, and the change in that from the perfect film, in eV", "rows": ["Zn 46 (3 O and 1 H, was 4 O) 1.82 0.95 0.60", "Ga 1 (4 O) 2.36 0.55 0.06", "O 76 (GaZn3) 2.55 -0.16 -0.07", "O 122 (Ga2Zn, was GaZn2) 2.75 0.16 0.20", "O 132 (Ga2Zn) 2.75 0.30 0.37", "O 142 (GaZn3) 2.88 0.45 0.00", "O 148 (Ga3) 2.93 0.34 0.18", "O 96 (Ga2Zn2) 2.98 0.04 0.13", "O 130 (Ga2Zn2) 3.04 0.04 0.20", "Zn 35 (4 O) 3.21 0.03 0.16", "Ga 20 (4 O) 3.25 0.50 0.15", "O 114 (Ga2Zn2) 3.29 0.77 -0.04", "Zn 52 (4 O) 3.29 -0.05 0.07", "O 151 (GaZn3) 3.30 0.61 -0.06", "O 84 (GaZn3) 3.37 0.40 0.15", "Zn 33 (4 O) 3.62 -0.04 -0.06", "O 116 (GaZn2) 3.70 0.05 -0.03", "Zn 48 (4 O) 3.74 0.36 -0.09", "Zn 62 (4 O) 3.82 0.14 0.17", "O 87 (GaZn3) 3.86 -0.59 0.11", "Ga 6 (5 O) 3.90 0.46 0.54", "Zn 47 (4 O) 3.97 -0.02 -0.04", "Ga 18 (6 O) 3.99 0.00 0.05"]}, "initial-state_shifts_in_r²SCAN_of_the_cell's_83_O": {"mean_change_from_the_perfect_film_of_the_13_within_4_Å_eV": 0.12, "greatest_eV": {"here": 0.78, "at_the_same_sites_in_the_perfect_film": 0.82}, "number_over_+0.8_eV": {"here": 0, "at_the_same_sites_in_the_perfect_film": 1}}, "rough_addition_to_the_shifts_beside_the_defect_if_it_were_alone,_with_no_background_or_free_carriers,_as_a_point_charge_in_the_film's_calculated_static_permittivity_eV": 0.25, "mean_seconds_for_one_hole_on_16_vCPUs,_with_the_last_two_starting_from_r²SCAN's_orbitals": {"the start in PBEsol": 178, "r²SCAN": 192, "LAK": 210, "HSE06": 1734}, "run_times": ["r²SCAN ground state, with core levels and field gradients, in VASP, 2 runs (156 atoms): 546 to 606 s each on 16 vCPUs (AMD EPYC, Intel Xeon).", "single points with a core hole in r²SCAN, then LAK, then HSE06, in VASP, 2 runs (156 atoms): 2,159 to 2,471 s each on 16 vCPUs (AMD EPYC, Intel Xeon).", "LAK ground state, with core levels and field gradients, in VASP (156 atoms): 607 s on 16 vCPUs (AMD EPYC).", "HSE06 ground state, with core levels and field gradients, in VASP (156 atoms): 2,646 s on 16 vCPUs (AMD EPYC)."]}